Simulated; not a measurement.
{"formula": "SrMgGe2O6", "space_group": "C2/c", "property": "elastic stiffness", "method": {"name": "r²SCAN, from the stresses under small strains with the atoms relaxed, at 0 K", "program": "dft", "known_error": "In our tests of r²SCAN on semiconductors and insulators without moments, the bulk modulus was typically 6% from the measured one (167 crystals), and the shear modulus 4%, mostly too high (57)."}, "notes": ["The remaining notes are on the crystal's structure and ground state.", "The gap in r²SCAN is typically 20 to 30% too narrow, by our tests."], "caution": "Some of these results are doubtful; see the notes after them.", "values": {"bulk_modulus_GPa": null, "shear_modulus_GPa": null, "young_modulus_GPa": null, "poisson_ratio": null, "elastically_stable": null, "elastic_constants_GPa": null, "density_g_per_cm3": 4.04}, "structure": {"cell": {"a": 10.206, "b": 10.436, "c": 5.815, "beta": 110.45}, "sites": [["Sr", "4e", 0, 0.1122, 0.25], ["Mg", "4e", 0, 0.7722, 0.25], ["Ge", "8f", 0.1927, 0.4197, 0.1942], ["O", "8f", 0.1057, 0.28, 0.0791], ["O", "8f", 0.125, 0.0937, 0.6942], ["O", "8f", 0.1485, 0.4628, 0.4565]], "relaxed_in": "r²SCAN", "starting_structure": "a calculated one from the Alexandria database"}, "ground_state": {"method": "r²SCAN", "program": "dft", "energy_above_hull_meV_per_atom": 112, "magnetic_order": "none"}, "notes_on_the_results": {"notes": ["A strain of about 1% moves atoms by up to 0.31 Å, too far for the stresses to be taken as linear in it, so there are no reliable elastic constants. The crystal is very soft along that motion, or unstable. Atoms of the site Sr move furthest, one of them roughly along a, under the strain ε₂ = −1%, ε₄ = +1.5% (x along a and y in the plane of a and b).", "A linear fit to the stresses all the same gives, in GPa, C₁₁ = 76.6, C₁₂ = 58.9, C₁₃ = 30.6, C₂₂ = 108, C₂₃ = 67.9, C₃₃ = 206, C₄₄ = −16.1, C₅₅ = 24.4, C₆₆ = −31.6, C₁₅ = 4.8, C₂₅ = 10.6, C₃₅ = 19.9, C₄₆ = 79.3 (atoms relaxed under strains of about 1%, x along a and y in the plane of a and b). By those the crystal would be mechanically unstable, but such a fit can't show that it is. These numbers may be far off, and don't count as results.", "The remaining notes are on the crystal's structure and ground state.", "The crystal lies 112 meV per atom above another structure of this formula, one built by analogy with a form of CaMgGe₂O₆, in space group C2/c too but with its atoms arranged differently."]}, "run_times": {"this_property": ["r²SCAN relaxation in a fixed cell for the elastic constants, 8 runs (20 atoms, 75 k-points): from 13 s (7 steps) to 45 s (8 steps) on 16 vCPUs, summing to 3.7 min."]}}